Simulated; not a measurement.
{"formula": "Ag2ZnF5", "space_group": "Cc", "property": "spontaneous polarisation and its reversal", "method": {"name": "r²SCAN, by the Berry phase along a path from a relaxed non-polar structure, at 0 K", "program": "The DFT code, with our own scripts for that structure, the path, the branch and the barrier", "known_error": "In our tests on 22 ferroelectric phases, the polarisation at 0 K was typically 28% from the one measured at finite temperature and usually too high, by half or more in all five with barriers under 5 meV per atom. At worst it was 6.6 times the measured one in SrBi₂Ta₂O₉ and 3.5 times in Sn₂P₂S₆, or 1.9 and 2.3 times other published values, which we took up only after seeing those misses. No measurement tests the barrier or the field."}, "notes": ["The polarisation is the change from the reference, a non-polar structure halfway to the reversed crystal, on the one branch that the Berry phase follows over 7 points of a path from there to the crystal, which are interpolated and not relaxed. It is the charge that this route carries, and one that moves other atoms, or turns whole molecules, can give another size or the opposite sign.", "The components add as vectors along the cell's oblique axes, and so aren't projections.", "The reference was relaxed with its symmetry held, and is given with its own axes, origin and order of sites.", "The reference is the top of the path. Another route could be easier.", "The ideal field comes from the path's steepest slope of the energy against the polarisation, with the whole crystal turning over at once. Real crystals switch at far lower fields, by moving the walls between domains, if they don't break down first.", "The search went on to far references, which take a large shear, or a shift of over 1.2 Å for some atom or 0.56 Å as a root mean square.", "Of three far references that were found, DFT was given only the two that a learned potential, PET-OMat, chose after relaxing each itself. No value here is the potential's.", "References were sought only in the crystal's primitive cell. An antipolar order that needs a larger cell wasn't tried, and could lie far lower, even below the crystal.", "The remaining notes are on the crystal's structure and ground state.", "r²SCAN can choose the wrong magnetic order, or give one to a crystal that really has none."], "caution": "The crystal's structure or ground state is in some doubt; see the notes after the results.", "structure": {"cell": {"a": 11.862, "b": 5.494, "c": 7.433, "beta": 116.28}, "sites": [["Ag", "4a", 0, 0.0047, 0], ["Ag", "4a", 0.18, 0.4784, 0.8236], ["Zn", "4a", 0.3155, 0.0116, 0.1145], ["F", "4a", 0.1269, 0.1952, 0.4358], ["F", "4a", 0.1946, 0.2744, 0.0996], ["F", "4a", 0.2946, 0.131, 0.845], ["F", "4a", 0.3782, 0.3048, 0.5863], ["F", "4a", 0.4706, 0.2189, 0.2335]], "relaxed_in": "r²SCAN", "starting_structure": "a calculated one from the Alexandria database"}, "values": {"spontaneous_polarisation_μC_per_cm2": 20.2, "switching_barrier_upper_bound_meV_per_atom": 14.8, "polar_well_depth_upper_bound_meV_per_atom": null, "ideal_switching_field_upper_bound_MV_per_cm": 16.0, "its_components_along_the_axes_μC_per_cm2": {"a": -11.9, "c": -22.5}, "quanta_between_branches_μC_per_cm2": {"a": 87.5, "c": 54.8}, "shifts_along_the_polarisation_Å": {"Ag1": 0.22, "Ag2": 0.14, "Zn": 0.51, "F1": -0.01, "F2": 0.12, "F3": 0.14, "F4": -0.45, "F5": 0.2}, "reference_band_gap_eV": 0.48, "reference_energy_above_the_crystal_meV_per_atom": 14.8, "reference_structure": {"space_group": "C2/c", "cell": {"a": 12.341, "b": 5.498, "c": 7.084, "beta": 114.04}, "sites": [["Ag", "8f", 0.1592, 0.0138, 0.5952], ["Zn", "4e", 0, 0.4647, 0.25], ["F", "4c", 0.25, 0.25, 0], ["F", "8f", 0.0235, 0.282, 0.5767], ["F", "8f", 0.143, 0.2692, 0.3225]]}}, "ground_state": {"method": "r²SCAN", "program": "dft", "energy_above_hull_meV_per_atom": 39, "magnetic_order": "ferromagnetic", "kind_of_order_is_decided_in_this_method": false}, "notes_on_the_results": {"notes": ["The shifts of the crystal's sites run from the reference to the crystal, and are measured from the mean of the F atoms. The largest shift in any direction is 0.67 Å, of F.", "The path has a gap at every point that was calculated.", "Another reference, in space group C2/c, lies 11.0 meV per atom below the crystal, so the crystal is at best metastable. It gives no polarisation, since it came out with no gap, or one under 0.15 eV, which in a magnet may be a failing of the calculation.", "The lowest reference did relax, but we give no depth for the polar well where a calculation on its route failed or is in doubt.", "A far one, in space group C2/c, lies 105 meV per atom above the crystal. It gives no polarisation, since it came out with no gap, or one under 0.15 eV, which in a magnet may be a failing of the calculation.", "The remaining notes are on the crystal's structure and ground state.", "The magnetic order is undecided, since the lowest states are too close to rank with confidence.", "Without a U, the gap in r²SCAN of a compound with moments on an open d shell can be several times too narrow."]}, "run_times": {"this_property": ["r²SCAN relaxation, 8 runs (16 atoms, spin-polarised): from 18 s (180 k-points, 2 steps) to 2.2 min (100 k-points, 26 steps) on 16 vCPUs (AMD EPYC), summing to 5.5 min.", "r²SCAN single point, 3 runs (16 atoms, spin-polarised): from 22 s (192 k-points) to 49 s (384 k-points) on 16 vCPUs, summing to 94 s.", "r²SCAN single point with band energies, 5 runs (16 atoms, spin-polarised): from 13 s (192 k-points, bands at 28 k-points) to 56 s (384 k-points, bands at 269 k-points) on 16 vCPUs (AMD EPYC), summing to 2.5 min.", "r²SCAN single point with Berry-phase polarisation, 7 runs (16 atoms, 100 k-points, spin-polarised): 12 to 18 s each on 16 vCPUs (AMD EPYC), summing to 1.9 min.", "The learned potential PET-OMat, screening of polarisation-switching paths (16 atoms, 3 paths): 32 s on 4 vCPUs (AMD EPYC).", "Together these used 3.1 vCPU-hours."]}}